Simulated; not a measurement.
{"formula": "Pb2SbI", "space_group": "R-3m", "property": "spin–orbit splittings at the band edges", "method": {"name": "r²SCAN with spin–orbit coupling", "program": "dft", "known_error": "In our tests on 11 semiconductors with no atom heavier than tellurium, r²SCAN's split-off energies were typically 5% under the measured ones (in Carrier and Wei, arXiv:cond-mat/0403409), while its gaps are usually too narrow, and its spin splittings have had only one test against measurement (Sakano et al., arXiv:1205.3005)."}, "notes": ["The bands, and so the gap, were made self-consistent with spin–orbit coupling, with no atom moved.", "The remaining notes are on the crystal's structure and ground state.", "Without spin–orbit coupling, the gap in r²SCAN+rVV10 of a compound of Pb, Bi or Po can be far wider than the real one, as it is in PbTe and Bi₂Te₃."], "structure": {"cell": {"a": 4.601, "c": 23.288}, "sites": [["Pb", "6c", 0, 0, 0.2628], ["Sb", "3a", 0, 0, 0], ["I", "3b", 0, 0, 0.5]], "relaxed_in": "r²SCAN+rVV10", "starting_structure": "a calculated one, made by putting other elements into a structure from the Materials Project or the Crystallography Open Database and relaxing it with the learned potential PET-OMat"}, "values": {"r²SCAN_gap_without_the_coupling_eV": 0.12, "r²SCAN_gap_with_the_coupling_eV": 0.0}, "ground_state": {"method": "r²SCAN+rVV10", "program": "dft", "energy_above_hull_meV_per_atom": 0, "magnetic_order": "none"}, "notes_on_the_results": {"notes": ["With the coupling any gap is under 0.05 eV in this functional, so there are no band edges to tell of.", "The remaining notes are on the crystal's structure and ground state.", "Spin–orbit coupling takes the ground state's density of states at the Fermi level from 0.00 to 0.04 per eV per atom."]}, "run_times": {"this_property": ["r²SCAN single point, 2 runs (4 atoms): 5 s (64 k-points) and 8 s (256 k-points) on 4 vCPUs (Intel Xeon).", "r²SCAN single point with band energies, 3 runs (4 atoms, 196 k-points): from 5 s (bands at 9 k-points) to 10 s (bands at 98 k-points) on 4 vCPUs (Intel Xeon), summing to 20 s.", "r²SCAN+SOC single point with band energies (4 atoms, 108 k-points, with a search for the band edges over many further k-points): 5 s on 16 vCPUs (AMD EPYC).", "Together these used 3.5 vCPU-minutes."]}}